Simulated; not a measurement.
{"formula": "CuCoCrO4", "space_group": "P4_122", "property": "refractive index and optical absorption", "method": {"name": "r²SCAN+U by independent particles, moved to HSE06's gap, without excitons, local fields, phonons or spin–orbit coupling", "program": "dft", "known_error": "We have no test on magnets, and in our tests on 54 other crystals with direct gaps over 1.2 eV, it missed the refractive index measured below the gap by 3% on average."}, "notes": ["HSE06 can hold up moments and open a false gap in a compound that is really a metal, as many with one d electron or a mixed valence are.", "The onsets share the error of HSE06's gap. In our tests on 44 magnetic insulators of 3d metals, HSE06 missed the measured gap, mostly an edge of absorption, by 0.7 eV on average, and was usually too wide.", "The remaining notes are on the crystal's structure and ground state.", "r²SCAN binds monovalent Cu in oxides too weakly against divalent Cu and the metal, by about 0.1 eV for each Cu atom in our test against measurement. So it makes Cu₂O unstable against CuO and Cu, though the real one is stable.", "r²SCAN+U can choose the wrong magnetic order, or give one to a crystal that really has none."], "caution": "Some of these results are doubtful; see the notes after them.", "structure": {"cell": {"a": 5.873, "c": 8.312}, "sites": [["Cu", "4a", 0, 0.2475, 0], ["Co", "4c", 0.2504, 0.2504, 0.375], ["Cr", "4b", 0.5, 0.2467, 0], ["O", "8d", 0.0215, 0.2528, 0.76], ["O", "8d", 0.2525, 0.477, 0.9877]], "relaxed_in": "r²SCAN+U (U = 2.3 eV on Co and 1 eV on Cr)", "starting_structure": "a calculated one from the Open Quantum Materials Database"}, "values": {"refractive_index_at_long_wavelengths": 2.76, "electronic_permittivity": 7.62, "refractive_index_at_589_nm": 3.33, "refractive_index_at_589_nm_by_polarisation": {"across c": 3.03, "along c": 3.9}, "birefringence_at_long_wavelengths": 0.13, "birefringence_at_589_nm": 0.866, "abbe_number": null, "onset_of_direct_absorption_at_1_per_μm_eV": 1.31, "onset_above_band_gap_eV": 0.09, "onset_of_direct_absorption_at_10_per_μm_eV": 1.82, "direct_absorption_at_589_nm_per_μm": 29, "efficiency_of_an_ideal_solar_cell_0.5_μm_thick_by_direct_absorption_percent": 30.1}, "ground_state": {"method": "r²SCAN+U", "program": "dft", "energy_above_hull_meV_per_atom": 18, "magnetic_order": "ferrimagnetic"}, "notes_on_the_results": {"notes": ["Every transition is moved up by 0.99 eV, which makes the least direct gap 1.27 eV, as in HSE06. The band gap in HSE06 is 1.22 eV, and without phonons nothing is absorbed between the two.", "The transition across r²SCAN+U's least direct gap, at M, is forbidden or nearly so: its Kane energy 2|p|²/m is under 0.01 eV. The first transition at that point whose mean Kane energy is 1 eV or more lies 2.42 eV higher.", "Some polarisation reaches 1 per μm at 1.30 eV, and at 1.67 eV all of them do, a spread of 0.37 eV. By axis, it is first reached at 1.30 eV across c and 1.67 eV along c.", "Up to 8 eV, the mean ε₂, smoothed by 0.1 eV, has peaks of 9.6 at 2.2 eV, 4.1 at 4.4 eV and 4.4 at 7.2 eV.", "Light of 589 nm lies above the direct gap, so the index there is the real part of a complex one, which we haven't tested and which can change fast with the wavelength. The mean index doesn't rise from 656 nm to 486, where it is 3.57 and 2.03, so it has no Abbe number.", "Sunlight (AM1.5G) offers 39.2 mA/cm² above the band gap of 1.22 eV, of which a film 500 nm thick on a mirror, with no reflection at its front, absorbs 35.6 by direct transitions. With only the radiative loss of a perfect absorber with that gap, a film's efficiency would be 30.1%. That is as uncertain as the absorption near the edge.", "The shift exceeds the gap that it corrects, so the strength of the absorption near the edge is uncertain. Where that absorption is strong, the index is uncertain too, even at long wavelengths. In a magnet one shift for all transitions is crude, and those within an ion's own shell, which colour many such crystals, are missing.", "The remaining notes are on the crystal's structure and ground state.", "One compound that might be among its lowest competing phases, Cu₅Co₁₉O₃₂ (structure by analogy, space group R3m, with 56 atoms in its primitive cell), went uncalculated, so the energy above the hull may be too low.", "The crystal has moments on Cu, which has no U, and in our tests on such compounds so narrow a gap in r²SCAN+U was typically a seventh of HSE06's."]}, "run_times": {"this_property": ["HSE06 single point with band energies (28 atoms, 32 k-points, bands at 1 k-point, spin-polarised): 2.9 min on 16 vCPUs (Intel Xeon).", "r²SCAN+U single point with independent-particle optics (28 atoms, 150 k-points, 75-point k-mesh for the optics, 266 bands, k·p interpolation between the k-points, spin-polarised): 2.0 min on 16 vCPUs (Intel Xeon).", "r²SCAN+U single point with independent-particle optics (28 atoms, 150 k-points, 1 k-point for the optics, 72 empty bands, spin-polarised): 93 s on 16 vCPUs (AMD EPYC).", "Together these used 1.7 vCPU-hours."]}}